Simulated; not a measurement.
{"reaction": "[ReO₃(OH)(H₂O)] + C₆H₈O₇ ⇌ [ReO₂(C₆H₆O₇)(OH)(H₂O)] + H₂O", "what": "Exchange of hydroxide, oxide or water for C₆H₈O₇, to give Re(VII) with 1 × citrate, at a net charge of 0", "ligand": {"name": "citrate", "as_a_neutral_molecule": "C₆H₈O₇", "SMILES_without_its_movable_protons,_and_with_its_donors_numbered": "[O-:1]C(CC([O-:4])=[O:5])(CC([O-:6])=[O:7])C([O-:2])=[O:3]"}, "about": "An equilibrium in water at 25 °C and infinite dilution, of the sort that decides what wet etches, cleans and polishes dissolve and keep in solution. A complex here has one central atom, and is given in its lowest form found, with whatever number of bound waters that has. Ions and ligands are crossed to fill series, so many of these species would really precipitate, polymerise or react further, or form too slowly to be seen, and none of that is considered.", "series": ["Exchange of hydroxide, oxide or water for C₆H₈O₇, to give M(VII) with 1 × citrate, at a net charge of 0", "Exchange of hydroxide, oxide or water for L, with a charge of 0, to give Re(VII) with 1 × L, at a net charge of 0", "Exchange of hydroxide, oxide or water for C₆H₈O₇, to give Re(VII) with n × citrate, at a net charge of 0", "Exchange of hydroxide, oxide or water for C₆H₈O₇, to give Re(VII) with 1 × citrate, at a net charge of q"], "method": {"solvent": "There are two models of the water, both inside a continuum. The fuller one gives each solute 12 explicit outer waters, beyond any that are bound to its centre. The other has no outer waters. The continuum has no hydrogen bonds, and hydrates small or highly charged ions too weakly, so without outer waters a reaction that neutralises charge is often too favourable by many powers of ten.", "structures": "The learned potential OrbMol-v2, with a cheap continuum and corrections from DFT, searched the number of bound waters, the donors, the protons' places, the shape and the conformation. The lowest forms were then relaxed in B3LYP-D4 by PySCF, in C-PCM water with SMD's radii, with def2-SVP on H to F, def2-TZVP on heavier atoms (less the main groups' f functions), and diffuse functions on N, chalcogens and halogens. They were ranked by their free energy in ωB97M-V, the main method, less 8 kJ/mol for each bound water, which is our estimate of its gain from outer waters. The lowest was given outer waters, as were any close second and any likely form with one or two more bound waters, which may last only among outer ones. The lowest of those was then taken, by that method and the potential's vibrations, or by DFT's own where those were in doubt. It's used in every method. The model with no outer waters uses the form from which that cluster was begun, which needn't be its own lowest. Except under its clusters, a species is described below as it is with no outer waters.", "outer_waters": "The learned potential searched about 250 arrangements of the outer waters on that form, and B3LYP-D4 relaxed the whole of the likeliest cluster in which the solute keeps its protons and ligands. Its vibrations are from one-sided differences of DFT's forces, less the potential's estimate of their anharmonic error. A solute X has the chemical potential of X(H₂O)₁₂, less that of (H₂O)₁₂ at a twelfth of the liquid's concentration. One minimum so stands for the liquid's many arrangements. Bound waters may come off as it relaxes, which leaves more than 12 outer ones, and those further ones are subtracted at water's own chemical potential. The solute's conformation isn't searched again among the waters, so it may keep an inner hydrogen bond that they would really open. A free ligand, or an ion with only water's ligands, usually has the mean of two or three independent searches. Any CCSD(T) value with outer waters is ωB97M-V's, plus what CCSD(T) changes in the reaction without them, in which each proton is for this counted as H₃O⁺ less H₂O. There is none if a species has another form among the waters.", "free_energies": "All methods share the terms for nuclear motion: a rigid rotor with B3LYP-D4's unscaled harmonic vibrations, from differences of its forces, with Grimme's free-rotor entropy for modes under about 100 cm⁻¹. Small imaginary wavenumbers, which waters' nearly free turns often give, count as real. The terms include the spin's multiplicity and the symmetry number, which for a complex and its clusters is that of its donors on the nearest ideal polyhedron, halved if it's chiral and its ligand isn't. A linear complex has the whole molecule's, if that is larger. Other forms, conformers and orbital degeneracy aren't counted. Solutes are at 1 mol/L, and water is the pure liquid.", "stand_ins": "So it searched again, with a closed-shell element standing in for the centre, for the outer waters of [ReO₃(OH)(H₂O)], and for the outer waters of [ReO₂(C₆H₆O₇)(OH)(H₂O)]. DFT relaxed both results with the real element, and the second was taken if it was clearly lower or a new form.", "open_forms": "Where one of the free ligand's lowest forms was closed by a hydrogen bond from an acidic OH, its open conformers were searched too, and the lowest was also given outer waters, unless it lay far higher.", "energies": "Final energies are single points by PySCF, in the def2-TZVPD basis with density fitting, in SMD's continuum of water at 25 °C, with SMD18's radii for Br and I and at least 2 Å for each metal. Elements past Kr have def2's scalar-relativistic core potentials, and there is no other relativity, no spin–orbit coupling and no counterpoise correction. The second continuum is C-PCM, with 1.2 times the van der Waals radii (1.32 Å for H, and at least 2.4 Å for metals) and no surface tensions. The values in a vacuum are on the same structures. There most ions with two or more negative charges don't bind their last electrons, which only the basis holds in. ", "water": "With outer waters, a water molecule's chemical potential is the step from (H₂O)₁₂ to (H₂O)₁₃, by the means of about 16 searches of each. Without them, it's that of one molecule in the continuum, at 55.34 mol/L.", "properties": "Charges, spins and Wiberg's bond orders are of ωB97M-V's orbitals in SMD, in intrinsic atomic orbitals that are built on the free atoms' Hartree–Fock orbitals. The frontier levels are that calculation's too, where the lowest empty one is often a diffuse state, and the dipole is about the centre of mass.", "tests": "Of 464 species that were searched again with twice the starts, 13 came out over 14 kJ/mol lower with outer waters, which is 2.5 powers of ten in a constant, and 13 as much higher. The largest fall was 25 kJ/mol. Of 925 searches of outer waters on ions that had several, 1 ended over 25 kJ/mol above their middle one, or the lower of two. Such a stray is left out, but wouldn't be noticed in a complex with a ligand, which nearly always has only one. In 189 reactions with no outer waters, ωB97M-V/def2-QZVPPD was 2.9 kJ/mol from the main method on average (4.2% of their free energies' mean size). In 189 reactions with no outer waters, ωB97M-V by Psi4 was 0.9 kJ/mol from the main method on average (1.3% of their free energies' mean size).", "runs": "The runs below include those on rival forms, whose warnings needn't apply to the forms that are used."}, "results": [{"model": "with 12 outer waters", "equation": "[ReO₃(OH)(H₂O)] + C₆H₈O₇ ⇌ [ReO₂(C₆H₆O₇)(OH)(H₂O)] + H₂O", "known_error": "We found too few measured constants of this sort to check it. As a rough guide, this is the check of our binding constants. Against 553 binding constants that were measured, or follow from measured constants, ωB97M-V's values with 12 outer waters were 2.5 powers of ten off on average (50% of their mean size), with a mean error of +1.8.", "scatter": "Independent searches of one solute's outer waters scatter by about 6 kJ/mol, which here is a standard deviation of about 1.4 in the value.", "log₁₀ K of exchange": {"ωB97M-V": 1.4, "PBE0-D3(BJ)": -0.2, "r²SCAN-D4": 1.8}, "agreement": "The 3 methods differ in sign, and span 2.0, or 143% of ωB97M-V's value. They share the structures and the model of the water, whose errors aren't in that spread."}, {"model": "with no outer waters", "equation": "[ReO₃(OH)(H₂O)] + C₆H₈O₇ ⇌ [ReO₂(C₆H₆O₇)(OH)(H₂O)] + H₂O", "known_error": "We found too few measured constants of this sort to check it. As a rough guide, this is the check of our binding constants. Against 553 binding constants that were measured, or follow from measured constants, ωB97M-V's values with no outer waters were 9.3 powers of ten off on average (185% of their mean size), with a mean error of +9.3.", "log₁₀ K of exchange": {"ωB97M-V": -1.9, "PBE0-D3(BJ)": -1.9, "r²SCAN-D4": 0.0, "LC-ωPBE-D3(BJ)": -1.7}, "agreement": "The 4 methods agree in sign, and span 1.9, or 100% of ωB97M-V's value. They share the structures and the model of the water, whose errors aren't in that spread.", "in_another_continuum": {"ωB97M-V in C-PCM": -1.3}}], "free_energy's_parts_kJ_per_mol": {"ωB97M-V energy in a vacuum": -27.1, "ωB97M-V SMD solvation": 8.2, "B3LYP-D4 nuclear motion, with spin and symmetry": 29.9, "total with no outer waters": 11.1, "ωB97M-V change to the model with outer waters": -18.9, "total with 12 outer waters": -7.9}, "species": [{"species": "[ReO₃(OH)(H₂O)]", "spin": "singlet", "coordination_number": 5, "shape": "distorted trigonal bipyramidal", "opposite_each_other": ["H₂O and O"], "bonds_to_the_centre": [{"donor": "O", "B3LYP-D4_lengths_Å": [1.709, 1.717, 1.718], "ωB97M-V_bond_orders": [1.6, 1.51, 1.51]}, {"donor": "OH", "B3LYP-D4_lengths_Å": [1.892], "ωB97M-V_bond_orders": [0.75]}, {"donor": "H₂O", "B3LYP-D4_lengths_Å": [2.414], "ωB97M-V_bond_orders": [0.16]}], "ωB97M-V_charges_e": {"Re": 2.25, "O, on average": -0.67, "OH": -0.37, "H₂O": 0.12}, "most_positive_proton": {"on": "O", "ωB97M-V_charge_e": 0.437, "B3LYP-D4_bond_length_Å": 0.975}, "ωB97M-V_levels_eV": {"highest filled": -11.343, "lowest empty": -0.526}, "ωB97M-V_dipole_D": 5.49, "ωB97M-V_SMD_solvation_energy_kJ_per_mol": -92.4, "B3LYP-D4_zero_point_energy_kJ_per_mol": 125.7, "symmetry_number": 1, "searched": {"relaxations by the learned potential": 264, "constitutions ranked by DFT": 8, "forms that DFT began to relax": 6}, "other_forms": [{"form": "[ReO₃(OH)]", "spin": "singlet", "shape": "tetrahedral", "donors": {"O": 3, "OH": 1}, "free_energy_above_it_with_no_outer_waters_kJ_per_mol": {"ωB97M-V": -11.8, "PBE0-D3(BJ)": -14.0, "r²SCAN-D4": -6.9, "LC-ωPBE-D3(BJ)": -14.7}}], "its_clusters_with_outer_waters": [{"hydrogen_bonds_given_to_the_outer_waters": 3, "hydrogen_bonds_taken_from_them": 2, "ωB97M-V_charge_on_them_e": 0.22, "B3LYP-D4_bonds_to_the_centre_Å": {"O": [1.72, 1.72, 1.723], "OH": [1.855], "H₂O": [2.38]}, "ωB97M-V_chemical_potential_less_that_with_no_outer_waters_kJ_per_mol": 5.4}, {"hydrogen_bonds_given_to_the_outer_waters": 3, "hydrogen_bonds_taken_from_them": 4, "ωB97M-V_charge_on_them_e": 0.15, "B3LYP-D4_bonds_to_the_centre_Å": {"O": [1.713, 1.728, 1.729], "OH": [1.846], "H₂O": [2.384]}, "ωB97M-V_chemical_potential_less_that_with_no_outer_waters_kJ_per_mol": 5.3}]}, {"species": "C₆H₈O₇", "spin": "singlet", "the_ligands'_movable_protons_are_on": {"alcohol O": 1, "carboxyl O (like atom 4)": 2, "carboxyl O (like atom 2)": 1}, "most_positive_proton": {"on": "O", "ωB97M-V_charge_e": 0.437, "B3LYP-D4_bond_length_Å": 0.977}, "ωB97M-V_most_negative_donor's_charge_e": -0.63, "ωB97M-V_levels_eV": {"highest filled": -10.718, "lowest empty": 0.805}, "ωB97M-V_dipole_D": 6.27, "ωB97M-V_SMD_solvation_energy_kJ_per_mol": -93.7, "B3LYP-D4_zero_point_energy_kJ_per_mol": 398.0, "symmetry_number": 1, "searched": {"relaxations by the learned potential": 528, "constitutions ranked by DFT": 5, "forms that DFT began to relax": 12}, "other_forms": [{"form": "C₆H₈O₇", "spin": "singlet", "the_ligands'_movable_protons_are_on": {"alcohol O": 1, "carboxyl O (like atom 4)": 2, "carboxyl O (like atom 2)": 1}, "conformation": "closed by a hydrogen bond from an acidic OH to another of its oxygens", "free_energy_above_it_with_no_outer_waters_kJ_per_mol": {"ωB97M-V": 4.2, "PBE0-D3(BJ)": 1.1, "r²SCAN-D4": 2.1, "LC-ωPBE-D3(BJ)": 2.2}}], "forms_compared_with_outer_waters": {"about": "Each is from its own search, and as DFT left it. Their free energies are by ωB97M-V and the learned potential's vibrations, and are unsure by about 10 kJ/mol. ", "forms": [{"form": "C₆H₈O₇", "spin": "singlet", "the_ligands'_movable_protons_are_on": {"alcohol O": 1, "carboxyl O (like atom 4)": 2, "carboxyl O (like atom 2)": 1}, "free_energy_kJ_per_mol": 0}, {"form": "C₆H₈O₇", "spin": "singlet", "the_ligands'_movable_protons_are_on": {"alcohol O": 1, "carboxyl O (like atom 4)": 2, "carboxyl O (like atom 2)": 1}, "conformation": "closed by a hydrogen bond from an acidic OH to another of its oxygens", "free_energy_kJ_per_mol": 3}]}, "its_clusters_with_outer_waters": [{"hydrogen_bonds_given_to_the_outer_waters": 3, "hydrogen_bonds_taken_from_them": 6, "ωB97M-V_charge_on_them_e": 0.13, "ωB97M-V_chemical_potential_less_that_with_no_outer_waters_kJ_per_mol": -11.0}, {"hydrogen_bonds_given_to_the_outer_waters": 3, "hydrogen_bonds_taken_from_them": 5, "ωB97M-V_charge_on_them_e": 0.15, "ωB97M-V_chemical_potential_less_that_with_no_outer_waters_kJ_per_mol": -15.3}, {"hydrogen_bonds_given_to_the_outer_waters": 3, "hydrogen_bonds_taken_from_them": 6, "ωB97M-V_charge_on_them_e": 0.14, "ωB97M-V_chemical_potential_less_that_with_no_outer_waters_kJ_per_mol": -0.6}]}, {"species": "[ReO₂(C₆H₆O₇)(OH)(H₂O)]", "spin": "singlet", "coordination_number": 6, "shape": "distorted octahedral", "opposite_each_other": ["H₂O and O", "O and carboxyl O (like atom 2) of C₆H₆O₇", "OH and alcohol O of C₆H₆O₇"], "bonds_to_the_centre": [{"donor": "alcohol O of C₆H₆O₇", "B3LYP-D4_lengths_Å": [1.913], "ωB97M-V_bond_orders": [0.75]}, {"donor": "carboxyl O (like atom 2) of C₆H₆O₇", "B3LYP-D4_lengths_Å": [2.097], "ωB97M-V_bond_orders": [0.4]}, {"donor": "O", "B3LYP-D4_lengths_Å": [1.697, 1.707], "ωB97M-V_bond_orders": [1.7, 1.64]}, {"donor": "OH", "B3LYP-D4_lengths_Å": [1.888], "ωB97M-V_bond_orders": [0.81]}, {"donor": "H₂O", "B3LYP-D4_lengths_Å": [2.287], "ωB97M-V_bond_orders": [0.22]}], "ωB97M-V_charges_e": {"Re": 2.24, "C₆H₆O₇": -0.93, "O, on average": -0.54, "OH": -0.32, "H₂O": 0.09}, "the_ligands'_movable_protons_are_on": {"carboxyl O (like atom 4)": 2}, "most_positive_proton": {"on": "O", "ωB97M-V_charge_e": 0.436, "B3LYP-D4_bond_length_Å": 0.977}, "ωB97M-V_levels_eV": {"highest filled": -10.458, "lowest empty": -1.065}, "ωB97M-V_dipole_D": 9.7, "ωB97M-V_SMD_solvation_energy_kJ_per_mol": -147.0, "B3LYP-D4_zero_point_energy_kJ_per_mol": 465.5, "symmetry_number": 0.5, "searched": {"relaxations by the learned potential": 308, "constitutions ranked by DFT": 32, "forms that DFT began to relax": 9}, "other_forms": [{"form": "[ReO₃(C₆H₇O₇)]", "spin": "singlet", "shape": "trigonal bipyramidal", "donors": {"alcohol O of C₆H₇O₇": 1, "carboxyl O (like atom 2) of C₆H₇O₇": 1, "O": 3}, "the_ligands'_movable_protons_are_on": {"carboxyl O (like atom 4)": 2, "carboxyl O (like atom 2)": 1}, "free_energy_above_it_with_no_outer_waters_kJ_per_mol": {"ωB97M-V": -20.8, "PBE0-D3(BJ)": -30.3, "r²SCAN-D4": -15.0, "LC-ωPBE-D3(BJ)": -29.4}}, {"form": "[ReO₂(C₆H₆O₇)(OH)]", "spin": "singlet", "shape": "octahedral", "donors": {"alcohol O of C₆H₆O₇": 1, "carboxyl O (like atom 4) of C₆H₆O₇": 1, "carboxyl O (like atom 2) of C₆H₆O₇": 1, "O": 2, "OH": 1}, "the_ligands'_movable_protons_are_on": {"carboxyl O (like atom 4)": 2}, "free_energy_above_it_with_no_outer_waters_kJ_per_mol": {"ωB97M-V": -13.3, "PBE0-D3(BJ)": -14.7, "r²SCAN-D4": -10.7, "LC-ωPBE-D3(BJ)": -19.4}}], "B3LYP-D4_harmonic_wavenumbers_cm⁻¹": "31 53 63 68 101 110 137 145 154 173 205 221 229 241 252 270 284 286 294 333 343 368 392 412 424 440 481 512 570 586 599 611 646 651 670 682 699 725 811 834 858 877 927 940 952 958 981 1005 1071 1081 1152 1178 1193 1228 1270 1306 1316 1354 1368 1378 1422 1439 1643 1731 1732 1758 3075 3085 3125 3160 3272 3685 3696 3726 3779", "B3LYP-D4_atoms_Å": "Re 0.000 0.000 0.000; O -0.423 1.854 -0.206; C 0.532 2.903 -0.235; C 0.061 4.087 0.620; C 0.102 3.944 2.117; O 0.425 2.946 2.746; O -0.244 5.071 2.725; C 0.665 3.438 -1.684; C 1.024 2.421 -2.742; O 0.291 2.103 -3.659; O 2.250 1.921 -2.585; C 1.863 2.296 0.268; O 1.790 1.005 0.430; O 2.858 2.971 0.472; H -0.973 4.335 0.334; H 0.663 4.975 0.373; H 1.443 4.216 -1.684; H -0.291 3.897 -1.964; O 0.403 -0.432 -1.591; O -1.644 -0.434 0.156; O 0.901 -1.466 0.775; O -0.169 0.434 2.239; H -0.214 4.951 3.695; H 2.431 1.253 -3.273; H 1.006 -1.431 1.744; H 0.065 1.377 2.455; H -1.065 0.287 2.586", "forms_compared_with_outer_waters": {"about": "Each is from its own search, and as DFT left it. Their free energies are by ωB97M-V and B3LYP-D4's vibrations, since the learned potential's were in doubt here.", "forms": [{"form": "[ReO₂(C₆H₆O₇)(OH)(H₂O)]", "spin": "singlet", "shape": "octahedral", "donors": {"alcohol O of C₆H₆O₇": 1, "carboxyl O (like atom 2) of C₆H₆O₇": 1, "O": 2, "OH": 1, "H₂O": 1}, "the_ligands'_movable_protons_are_on": {"carboxyl O (like atom 4)": 2}, "free_energy_kJ_per_mol": 0}, {"form": "[ReO₃(C₆H₇O₇)]", "spin": "singlet", "shape": "trigonal bipyramidal", "donors": {"alcohol O of C₆H₇O₇": 1, "carboxyl O (like atom 2) of C₆H₇O₇": 1, "O": 3}, "the_ligands'_movable_protons_are_on": {"carboxyl O (like atom 4)": 2, "carboxyl O (like atom 2)": 1}, "free_energy_kJ_per_mol": 15}]}, "its_clusters_with_outer_waters": [{"hydrogen_bonds_given_to_the_outer_waters": 4, "hydrogen_bonds_taken_from_them": 4, "ωB97M-V_charge_on_them_e": 0.3, "B3LYP-D4_bonds_to_the_centre_Å": {"alcohol O of C₆H₆O₇": [1.926], "carboxyl O (like atom 2) of C₆H₆O₇": [2.151], "O": [1.706, 1.71], "OH": [1.836], "H₂O": [2.222]}, "ωB97M-V_chemical_potential_less_that_with_no_outer_waters_kJ_per_mol": -31.6}], "the_first_cluster's_B3LYP-D4_atoms_Å": "Re 0.000 0.000 0.000; O -0.731 1.782 -0.041; C 0.016 2.976 -0.213; C -0.455 4.059 0.771; C -0.037 3.912 2.211; O 0.591 2.950 2.657; O -0.387 4.918 2.970; C -0.226 3.527 -1.644; C 0.201 2.598 -2.758; O -0.584 2.042 -3.517; O 1.507 2.454 -2.827; C 1.500 2.602 -0.008; O 1.693 1.324 0.085; O 2.389 3.446 0.041; H -1.554 4.112 0.735; H -0.092 5.041 0.435; H 0.342 4.463 -1.746; H -1.295 3.746 -1.745; O 0.157 -0.249 -1.681; O -1.492 -0.748 0.374; O 1.251 -1.237 0.528; O 0.124 0.423 2.178; H -0.076 4.760 3.937; H 1.810 1.670 -3.395; H 1.947 -1.057 1.299; H 0.240 1.377 2.398; H -0.553 0.042 2.811; O 3.076 1.738 3.177; H 2.280 2.193 2.843; H 3.799 2.054 2.582; O 1.971 2.266 5.660; H 2.581 2.337 6.411; H 2.543 2.122 4.870; O -3.120 1.334 -2.507; H -3.792 1.822 -3.006; H -2.266 1.642 -2.877; O 2.265 -2.100 4.664; H 2.597 -1.715 3.819; H 3.061 -2.316 5.173; O 0.433 4.553 5.396; H -0.298 4.453 6.026; H 0.975 3.728 5.490; O -1.423 -0.551 4.056; H -0.753 -0.387 4.775; H -2.189 -0.001 4.281; O 5.104 -1.122 0.671; H 5.916 -0.656 0.922; H 4.742 -0.619 -0.097; O 3.865 0.315 -1.363; H 4.446 1.076 -1.515; H 3.123 0.677 -0.829; O 0.597 -0.217 5.822; H 1.050 0.653 5.766; H 1.239 -0.867 5.449; O 2.552 0.313 -3.846; H 3.198 0.437 -4.558; H 3.087 0.185 -3.026; O 2.975 -0.847 2.305; H 2.967 0.098 2.612; H 3.825 -0.961 1.801; O 4.774 2.514 1.147; H 3.985 2.837 0.653; H 4.993 1.668 0.727"}], "run_times": ["a search by a learned potential (OrbMol-v2, with a cheap continuum), with single points by B3LYP-D4 in C-PCM water in PySCF, 2 runs (3 to 12 atoms): 18 to 115 s each on 8 vCPUs (AMD EPYC).", "relaxation of the likeliest forms by B3LYP-D4 in C-PCM water, in PySCF, 2 runs (3 to 9 atoms): 17 to 202 s each on 4 vCPUs (AMD EPYC).", "a search by a learned potential (OrbMol-v2, with a cheap continuum), with single points and forces by B3LYP-D4 in C-PCM water in PySCF (12 atoms): 92 s on 8 vCPUs (Intel Xeon).", "vibrations by B3LYP-D4 in C-PCM water, in PySCF, 3 runs (3 to 9 atoms): 5 to 164 s each on 4 vCPUs (AMD EPYC, Intel Xeon).", "def2-TZVPD single points in PySCF, in four functionals in SMD water, and in ωB97M-V also in C-PCM and a vacuum, 12 runs (3 to 21 atoms): 11 to 1,113 s each on 4 vCPUs (AMD EPYC, Intel Xeon).", "a search of outer waters by a learned potential (OrbMol-v2, with a cheap continuum), 13 runs (42 to 63 atoms): 361 to 1,815 s each on 32 vCPUs (AMD EPYC, Intel Xeon).", "relaxation with outer waters by B3LYP-D4 in C-PCM water, in PySCF, 14 runs (42 to 57 atoms): 461 to 1,266 s each on 16 vCPUs (AMD EPYC, Intel Xeon).", "a search of outer waters by a learned potential (OrbMol-v2, with a cheap continuum), with a closed-shell stand-in for the centre, 7 runs (42 to 63 atoms): 410 to 2,768 s each on 32 vCPUs (AMD EPYC, Intel Xeon).", "def2-TZVPD single points in PySCF, in three functionals in SMD water, 2 runs (45 atoms): 757 to 791 s each on 16 vCPUs (Intel Xeon).", "vibrations with outer waters by B3LYP-D4 in C-PCM water, in PySCF, 19 runs (45 to 63 atoms): 1,590 to 5,138 s each on 32 vCPUs (AMD EPYC, Intel Xeon).", "a search by a learned potential (OrbMol-v2, with a cheap continuum), with single points by B3LYP-D4 in C-PCM water in PySCF (21 atoms): 308 s on 16 vCPUs (AMD EPYC).", "relaxation of the likeliest forms by B3LYP-D4 in C-PCM water, in PySCF, 2 runs (21 atoms): 449 to 549 s each on 8 vCPUs (AMD EPYC).", "a search by a learned potential (OrbMol-v2, with a cheap continuum), with single points and forces by B3LYP-D4 in C-PCM water in PySCF, 2 runs (21 to 30 atoms): 368 to 1,415 s each on 16 vCPUs (AMD EPYC).", "vibrations by B3LYP-D4 in C-PCM water, in PySCF, 5 runs (21 to 27 atoms): 385 to 1,556 s each on 16 vCPUs (AMD EPYC).", "def2-TZVPD single points in PySCF, in three functionals in SMD water, 7 runs (57 to 60 atoms): 830 to 1,683 s each on 32 vCPUs (AMD EPYC, Intel Xeon).", "relaxation of the likeliest forms by B3LYP-D4 in C-PCM water, in PySCF (27 atoms): 797 s on 16 vCPUs (AMD EPYC).", "def2-TZVPD single points in PySCF, in four functionals in SMD water, and in ωB97M-V also in C-PCM and a vacuum, 4 runs (24 to 27 atoms): 1,007 to 1,623 s each on 8 vCPUs (AMD EPYC, Intel Xeon).", "relaxation with outer waters by B3LYP-D4 in C-PCM water, in PySCF, 6 runs (60 to 63 atoms): 1,060 to 3,889 s each on 32 vCPUs (AMD EPYC).", "def2-TZVPD single points in PySCF, in three functionals in SMD water (63 atoms): 1,763 s on 60 vCPUs (Intel Xeon)."]}